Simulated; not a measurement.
{"formula": "Y3Mg7Ru", "space_group": "P6_3/mmc", "property": "dilute substitutional solute", "of": {"solute": "Cu"}, "method": {"name": "r²SCAN supercell, relaxed in a fixed cell and corrected for its strain", "program": "dft", "known_error": "In pure non-magnetic metals, plain r²SCAN missed 22 measured heats of solution by 0.13 eV on average and up to 0.5, 32 changes of volume by 0.6 Å³ and up to 3.8, with transition metals' the worst, and 18 bindings with a vacancy by 0.07 eV and up to 0.2, and all three heats at saturation were 0.3 to 0.7 eV too high; no compound was checked."}, "notes": ["One atom of Cu took the place of one of Ru or Mg or Y in a supercell of 66 atoms that repeats every 10.2 Å, and the atoms were relaxed in the fixed cell. Each of five unlike sites was calculated.", "An element's sites are numbered in the order in which the structure lists them."], "caution": "Some of these results are doubtful; see the notes after them.", "values": {"replaces": "Ru", "heat_of_solution_from_its_element_eV": -0.01, "chemical_potential_of_the_replaced_atom_for_that_heat_from_its_element_eV": -0.75, "heat_of_solution_at_saturation_eV": 0.35, "change_of_volume_Å3_per_solute_atom": -1.6}, "structure": {"cell": {"a": 10.2, "c": 6.056}, "sites": [["Y", "6h", 0.1294, 0.2588, 0.25], ["Mg", "2c", "1/3", "2/3", 0.25], ["Mg", "6g", 0.5, 0, 0], ["Mg", "6h", 0.7736, 0.5472, 0.25], ["Ru", "2a", 0, 0, 0]], "relaxed_in": "r²SCAN", "starting_structure": "a calculated one from the Materials Cloud three-dimensional crystals database, as copied in the data set Massive Atomic Diversity"}, "ground_state": {"method": "r²SCAN", "program": "dft", "energy_above_hull_meV_per_atom": 0, "magnetic_order": "none"}, "notes_on_the_results": {"notes": ["Its heat of solution on Ru is −0.01 eV, counted from fcc Cu (space group Fm-3m). That is for the growth of the host that favours the solute most, with a chemical potential, counted from the element at 0 K, of −0.75 eV for Ru, in equilibrium with solid YMg₂ from the Materials Project and solid Y₆Mg₂₃Ru (structure by analogy). The heat would be 0.13 eV on Mg2, 0.26 eV on Mg3, 0.92 eV on Mg1 and 1.61 eV on Y, in the growth that favours each. So those differences needn't be site preferences. The Cu prefers the site of Ru to that of Mg2 by 0.15 eV where the host is grown poorest in Ru, the site of Ru to that of Mg2 by 0.12 eV where it is poorest in Mg, and the site of Mg2 to that of Ru by 0.18 eV where it is poorest in Y. At saturation the heat on Ru is 0.35 eV, with chemical potentials, counted from the elements at 0 K, of −0.36 eV for Cu and −0.75 eV for Ru, in equilibrium with solid YMg₂ from the Materials Project, solid YMg₃ from the Materials Project and solid Y₅Mg₁₃Cu₅ from the Materials Project. The higher the heat at saturation, the less dissolves.", "With the Cu on Ru, relaxing moves the nearest atoms: 6 Y by 0.08 Å outwards; 2 Ru by 0.15 Å inwards. The Cu stays on the site, and as nearest neighbours has 6 Y at 2.83 Å and 2 Ru at 2.88 Å. By the cell's stress and the host's bulk modulus, each atom of Cu would shrink the crystal by 1.6 Å³, or 7% of a mean atom's volume. The Cu has next to no moment.", "On Mg2 the Cu would change the volume by −13.0 Å³, and has 8 Mg at 2.82 to 3.24 Å. On Mg3 it would change the volume by −11.3 Å³, and has 8 Mg at 2.86 to 3.73 Å and 4 Y at 3.25 to 3.34 Å. On Mg1 it would change the volume by −6.2 Å³, ends 0.96 Å off the site, and has 6 Mg at 2.80 to 2.93 Å.", "With the Cu on Y, a check fails. Of the 48 atoms over 5.1 Å away, it moves 1 by more than the 0.5 Å that is allowed. The largest such move is Mg's 1.60 Å, so the supercell may be too small for it, or the crystal unstable. That bears only on a much dearer site's figure.", "No site between the atoms was calculated. Each cell was relaxed again after the Cu had been pushed 0.3 Å off its place, so that no symmetry could hold it. That lowered the cell's energy by 0.16 eV for the lone Cu on Mg1 and 0.14 eV for the lone Cu on Y, and the results above are for those forms. A lower form may still have been missed. Zero-point motion and the entropy of vibrations are left out."]}, "run_times": {"this_property": ["Choice of a supercell: 2 s on 16 vCPUs (AMD EPYC).", "r²SCAN single point, 17 runs: from 15 s (22 atoms, 432 k-points) to 4.2 min (66 atoms, 144 k-points) on 16 vCPUs (AMD EPYC), summing to 29 min.", "r²SCAN relaxation in a fixed cell, 17 runs (66 atoms, 18 k-points): from 32 s (5 steps) to 2.8 min (8 steps) on 16 vCPUs (AMD EPYC), summing to 24 min.", "Together these used 14 vCPU-hours.", "Its runs, timed or not, include those on the perfect crystal, but not any shared ones behind its elements' energies and its competing phases."]}}